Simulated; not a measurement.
{"formula": "RbEr2Cu3S5", "space_group": "Cmcm", "property": "lattice thermal conductivity", "of": {"temperature_K": 300}, "method": {"name": "the phonons' Boltzmann equation with three-phonon, four-phonon and isotope scattering, and wave-like tunnelling between branches, on forces from r²SCAN", "program": "Our DFT code, phono3py 4.13 and FourPhonon 1.3, with our own scripts for the force constants", "known_error": "In our tests near 300 K, some in PBEsol, crystals that were too anharmonic for this method or had imaginary modes came out at 0.3 to 4 times the measured value."}, "notes": ["An element's sites are numbered in the order in which the structure lists them.", "Wavevectors q are in the reciprocal axes of the conventional cell.", "Our tests of these vibrations against measurement had no crystal with a partly filled 4f shell in the core.", "The remaining notes are on the crystal's structure and ground state.", "Er is calculated as trivalent, with its 4f electrons held in the core, so their moment and levels are left out. Its PAW file is pslibrary's, regenerated with an added f projector that was set by agreement with VASP.", "r²SCAN puts Cu's and Ag's filled d levels too high, so such a compound's gap is typically 0.6 to 1.1 eV too narrow, and can close."], "caution": "Some of these results are doubtful; see the notes after them.", "values": {"conductivity_W_per_m_K": null}, "structure": {"cell": {"a": 3.912, "b": 13.828, "c": 16.381}, "sites": [["Rb", "4c", 0, 0.0653, 0.25], ["Er", "8f", 0, 0.1929, 0.5933], ["Cu", "4c", 0, 0.3465, 0.25], ["Cu", "8f", 0, 0.4176, 0.5371], ["S", "4c", 0, 0.762, 0.25], ["S", "8f", 0, 0.1676, 0.0687], ["S", "8f", 0, 0.4376, 0.1138]], "relaxed_in": "r²SCAN", "starting_structure": "a measured one from the Crystallography Open Database"}, "ground_state": {"method": "r²SCAN", "program": "our DFT code", "energy_above_hull_meV_per_atom": 0, "magnetic_order_without_4f_moments": "none"}, "notes_on_the_results": {"notes": ["The conductivity isn't settled, since at 300 K the calculated widths of its phonons are on average 12.5% of their frequencies, and we trust this perturbation theory only up to 8%. Without four-phonon scattering, whose calculated rates are unsure once they are so high, the mean width would be 6.9%. The fitted force constants give no imaginary phonon.", "The solution itself came to 0.63 W/(m K), as a mean over directions. That and the figures below may be far off, and count as no values. In our tests, crystals that were too anharmonic mostly came out at 0.4 to 0.9 times their measured conductivities, but CuI at 4 times. The force constants were fitted to the forces in 64 randomly displaced supercells, with Born charges found by perturbation theory in our DFT code with r²SCAN.", "By direction, the solution came to 0.75 W/(m K) along a, 0.64 along b and 0.50 along c.", "The heat capacity is 1.92 MJ/(m³ K). In displacements as large as classical thermal motion's, the cubic forces are 21% of the harmonic ones. The strongest bonds set that figure, which says little of a loosely held atom. Over all the modes, most of which carry little heat, the phonons' widths are on average 12.5% of their frequencies, and would be 6.9% without four-phonon scattering. Four-phonon collisions make 29% of the scattering of those that carry the heat.", "Half of the heat is carried by phonons below 32 cm⁻¹, and nine tenths below 113, in a spectrum that reaches 349 and whose widest gap runs from 138 to 175. Half is carried by free paths of over 25 nm, in modes that hold 0.14% of the heat capacity. Half is carried by phonons that are faster than 2.2 km/s, and half by those that live longer than 11 ps. These medians follow whichever modes still carry the heat, so more scattering can raise them.", "By frequency, in steps of 25 cm⁻¹ from zero, the shares of the heat are 39, 30, 10, 7, 7, 1, 0, 0, 1 and 2%, with 4% above 250. By branch, counted from the lowest at each wavevector, the first 6 carry 13, 40, 13, 3, 3 and 0%, and the other 60 together 27%.", "These are the 8 modes with the largest shares of the heat on this mesh of 270 wavevectors, each with its number of equivalent wavevectors, its frequency, speed and lifetime, and their joint share: branch 2 at q = (1/15, 1/3, 0), ×4, 24 cm⁻¹, 2.4 km/s, 30 ps, 9.5%; branch 2 at q = (0, 0, 1/3), ×2, 16 cm⁻¹, 2.2 km/s, 58 ps, 9.2%; branch 3 at q = (0, 1/3, 0), ×2, 34 cm⁻¹, 4.0 km/s, 14 ps, 8.5%; branch 2 at q = (0, 1/3, 0), ×2, 20 cm⁻¹, 2.3 km/s, 37 ps, 7.2%; branch 2 at q = (1/15, 0, 0), ×2, 15 cm⁻¹, 2.6 km/s, 36 ps, 5.5%; branch 1 at q = (0, 1/3, 1/3), ×4, 25 cm⁻¹, 2.1 km/s, 16 ps, 4.2%; branch 1 at q = (1/15, 1/3, 1/3), ×8, 27 cm⁻¹, 2.1 km/s, 9.6 ps, 4.2%; branch 2 at q = (2/15, 1/3, 0), ×4, 33 cm⁻¹, 2.0 km/s, 20 ps, 3.4%. The modes nearest Γ also stand for the longer waves that the mesh misses, so their shares, and those of the lowest frequencies, depend on the mesh. The four-phonon rates are sampled at random, so the lifetime and share of a mode that is scattered mostly that way can be far off.", "It would be 64% higher without four-phonon scattering, the same with one isotope of each element, and the same by relaxation times, which treat every collision as resisting the flow. The rise without four-phonon scattering is more than those collisions' share suggests, partly since it rests on modes with little other scattering, which are sampled coarsely. Tunnelling between modes gives 34% of it, or 0.21 W/(m K), which is left out of the shares of the heat above. Our own correction for the longest sound waves, which phono3py's mesh samples poorly, gives 15% of the conductivity. In grains of 100 nm, whose walls scatter every phonon, it is 0.52 W/(m K), or 83% as much. That includes 0.21 W/(m K) of tunnelling, which was calculated again with the walls' scattering added to the modes' widths. Of the heat in those grains, tunnelling aside, half is carried below 35 cm⁻¹ and nine tenths below 129, and the lowest three branches carry 54%. With tunnelling, the conductivity within such a grain is 0.66 W/(m K) along a, 0.47 along b and 0.41 along c. Tunnelling isn't calculated again for the mean values without four-phonon scattering and with one isotope of each element, but is held at 0.21 W/(m K).", "By the fitted force constants, the lowest optical mode at Γ is 32 cm⁻¹, with 42% of its kinetic energy on Cu (23% on Cu1 and 19% on Cu2), 42% on Er and 15% on S; and the lowest mode of the waves that double the cell, at q = (0, 0, 1/2), is 22 cm⁻¹, moving the atoms mostly along b, with 45% of its kinetic energy on Er, 27% on Cu (18% on Cu2) and 20% on S. Under 40 cm⁻¹ the fit can be off by tens of cm⁻¹, and can hide a weak instability. A mode can be low because its atoms are heavy, so these shares needn't show which atom is held most loosely.", "At 300 K its phonons are strongly damped. Heat then also shifts their frequencies, which is left out, and can change the value by a third or more. The 4f levels of Er, which scatter phonons and hold heat in a real crystal, are left out.", "A separate calculation of its harmonic spectrum, by frozen waves, found no imaginary mode at its own wavevectors."]}, "run_times": {"this_property": ["Drawing of randomly displaced supercells: 2 s on 4 vCPUs (Intel Xeon).", "Our DFT code, r²SCAN single point, 19 runs: from 24 s (66 atoms, 4 k-points) to 3.3 min (66 atoms, 16 k-points) on 4 vCPUs, summing to 26 min.", "Our DFT code, r²SCAN single point, 47 runs: from 14 s (66 atoms, 4 k-points) to 1.9 min (110 atoms, 12 k-points) on 16 vCPUs, summing to 26 min.", "Our DFT code, r²SCAN single point, 2 runs: 4 s (88 atoms, 6 k-points) and 4 s (66 atoms, 16 k-points) on one H100 GPU.", "Our DFT code, r²SCAN DFPT permittivity and Born charges with their ground state (22 atoms, 48 k-points, 384-point k-mesh for the field's response in a reduced basis): 13 min on 16 vCPUs (AMD EPYC).", "phono3py and FourPhonon, phonon Boltzmann transport with three-phonon scattering and randomly sampled four-phonon processes, after a fit of force constants to given forces (22 atoms, 270 three-phonon q-points): 3.9 min on 16 vCPUs (AMD EPYC).", "Together these used 13 vCPU-hours and 7 s of an H100."]}}